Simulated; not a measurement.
{"formula": "La2CoIr4As3", "space_group": "P-4m2", "property": "orbital make-up of the electronic states", "method": {"name": "r²SCAN, with Löwdin's projections of the states", "program": "our DFT code", "known_error": "In our tests on 61 crystals, our DFT code and VASP agreed within 0.05 eV on a centre and 1 point on a share nine times in ten, but another choice of orbitals often changes a share by 10 to 60% of itself, and typically moves a centre by 0.1 eV, or by 0.3 for an early metal's d and 0.7 for a metal's p."}, "notes": ["Our DFT code projects the states on free atoms' orbitals, made orthogonal by Löwdin's method, and our own script averages over energy, so counts and shares are approximate.", "A shell's centre is the mean energy of the middle 80% of its filled states, over all its element's atoms, and its marks are the means around their 10% and 90% points. Its count includes its share of the bonds, so a formally empty shell has one too.", "Energies are from the Fermi level, and states are counted down to −12 eV, or −17 for La 5d, As 4s and As 4p. A shell may have gaps between its marks, so its centre is a mean and needn't be a level. Weight in a distant band can pull a mark far out, and the centre too.", "Densities of states are of both spins, and are converged to about 5%, except beside narrow peaks and in dips. Those at the Fermi level are averaged over about 0.1 eV, so beside a steep edge they take in its tail.", "The rest of the states lies in shells that aren't named, such as most elements' outer s, or in no orbital, as between the atoms. Most metals' empty p shells aren't projected on, so their neighbours' counts and shares take in part of that weight.", "The d shell of La is wide enough to take in part of the neighbours' states, so its weight in the filled states and at the Fermi level can be too high.", "The f shell of La is empty in the free atom, so its count is mixed in from other states, and its weight in the filled states and at the Fermi level depends much on the projection.", "These states are calculated without spin–orbit coupling, which would split Ir 5d.", "The remaining notes are on the crystal's structure and ground state.", "r²SCAN puts the magnetic metals Cr, Fe and Co too low in energy beside many of their compounds, so one that has been made can seem unstable, most of all where that element is among its competing phases.", "r²SCAN can give a metal moments that are too large, or that the real one lacks, and can choose the wrong order."], "caution": "The crystal's structure or ground state is in some doubt; see the notes after the results.", "structure": {"cell": {"a": 4.224, "c": 10.245}, "sites": [["La", "2g", 0, 0.5, 0.245], ["Co", "1a", 0, 0, 0], ["Ir", "1c", 0.5, 0.5, 0.5], ["Ir", "1d", 0, 0, 0.5], ["Ir", "2g", 0, 0.5, 0.876], ["As", "1b", 0.5, 0.5, 0], ["As", "2g", 0, 0.5, 0.6377]], "relaxed_in": "r²SCAN", "starting_structure": "a calculated one from the Alexandria database"}, "values": {"filled_shells": {"La 5d": {"electrons_per_atom": 2.3, "centre_eV": -3.15, "lower_mark_eV": null, "upper_mark_eV": -0.7}, "La 4f": {"electrons_per_atom": 0.2, "centre_eV": -2.16, "lower_mark_eV": -5.3, "upper_mark_eV": -0.4}, "Co 3d": {"electrons_per_atom": 7.5, "centre_eV": -3.39, "lower_mark_eV": -5.1, "upper_mark_eV": -1.2}, "Ir 5d": {"electrons_per_atom": 7.9, "centre_eV": -3.36, "lower_mark_eV": -5.7, "upper_mark_eV": -1.4}, "As 4s": {"electrons_per_atom": 1.5, "centre_eV": -12.58, "lower_mark_eV": -13.1, "upper_mark_eV": -7.5}, "As 4p": {"electrons_per_atom": 3.5, "centre_eV": -5.1, "lower_mark_eV": -7.1, "upper_mark_eV": -1.4}}, "states_at_the_fermi_level_per_eV_per_atom": 0.44, "mean_states_per_eV_per_atom_in_ranges_from_the_fermi_level": {"−1.5 to 0 eV": 0.53, "−0.3 to 0 eV": 0.31, "0 to 0.3 eV": 0.53, "0 to 1.5 eV": 0.63}, "shares_at_the_fermi_level_percent": {"Ir 5d": 35, "La 5d": 19, "Co 3d": 19, "As 4p": 12, "La 4f": 4, "As 4s": 1, "the rest": 9}, "states_at_the_fermi_level_per_eV_per_atom_of_its_element": {"La 5d": 0.43, "La 4f": 0.092, "Co 3d": 0.84, "Ir 5d": 0.39, "As 4s": 0.019, "As 4p": 0.17}}, "ground_state": {"method": "r²SCAN", "program": "our DFT code", "energy_above_hull_meV_per_atom": 34, "magnetic_order": "ferromagnetic", "kind_of_order_is_decided_in_this_method": false}, "notes_on_the_results": {"notes": ["Part of La 5d lies far down, among the s bands, which pull its lower mark down to −8.7 eV, so that isn't given as a value.", "Within 1.5 eV of the Fermi level the density of states, per eV and atom and averaged over about 0.1 eV, is highest (1.01) at +0.45 eV. It stays above half of that from +0.12 to +1.03 eV. Within 1.5 eV of the Fermi level it is lowest (0.23) at −0.30 eV.", "The remaining notes are on the crystal's structure and ground state.", "The magnetic order is undecided, since the lowest states are too close to rank with confidence."]}, "run_times": {"this_property": ["Our DFT code, r²SCAN single point with density of states (10 atoms, 324 k-points, 1,792-point k-mesh for the density of states, spin-polarised): 98 s on 16 vCPUs (AMD EPYC)."]}}